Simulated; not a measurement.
{"material": "amorphous Ta₀.₇In₀.₃O₂.₂ on 4H-SiC", "family": "amorphous insulators on GaN and silicon carbide", "design": {"channel": "4H-SiC", "host": "Ta", "guest": "In", "share": 0.3, "nitrogen": 0}, "what": "band alignment of amorphous Ta₀.₇In₀.₃O₂.₂ on 4H-SiC(0001)", "method": "The line-up is the mean of 10 stacks in r²SCAN, and the insulator's edges are the median of 6 vibrating cells in dielectric-dependent PBE0. All were quenched with the learned potential PET-MAD. The channel's edges are HSE06's, with spin–orbit coupling. The code is our DFT code, but for the channel's lattice and spin–orbit shift and the permittivity, which are VASP's. The interfaces are abrupt, with no interlayer. A stack has a gap if r²SCAN gives it over 0.3 eV at its one k-point. The others are averaged in, and the barriers are unsound if they are the majority. The optical permittivity is from r²SCAN in VASP.", "check_against_measurements": {"summary": "Barriers for holes were compared with 18 photoemission values from three groups, mostly of simple oxides on GaN. A change of insulator within one group's values was 0.63 eV off, against 1.03 eV for predicting no change, but among the metal oxides alone it was hardly better than predicting no change. Barriers for electrons failed the same check (1.6 eV off, no better than no change), and oxynitrides, the interface's own dipole and the other properties are unchecked.", "properties": {"barrier for holes": {"bar": "missed, with an error in a change of 0.63 eV, where 0.5 was allowed and predicting no change gives 1.03", "least_change_taken_as_resolved": "0.65 eV"}}, "failed": {"barrier for electrons": "an error in a change of 1.63 eV, against a bar of 0.50 and 1.60 for predicting no change"}}, "known_limit": "Against 12 measured cases on GaN and SiC, ten of this method's conduction edges were within about 0.8 eV, as often high as low. MgO's was about 3 eV too low, and that of an oxide of Al and Ti 1.5 eV too high. So a change in the barrier for electrons between insulators was no better than predicting none.", "caveats": ["By our own rule, a cell is partly crystallised if its cations' strongest Bragg peak is over half a perfect crystal's. Glassy ones have 0.15 to 0.4 of it, and some lie between.", "The hybrid's gaps of these glasses can miss those of real films by about 2 eV either way. Silica's is 9.9 eV against a measured 8.9 (Afanas'ev and Stesmans, 2000), and MgO's barriers on GaN are 2.3 eV for holes and 0.1 for electrons, against a measured 1.2 and 2.8 (Supardan and colleagues, 2019)."], "percent_of_stacks_with_a_gap": 100.0, "channel_gap_ev": 3.137, "values": {"electron_barrier_ev": 0.005, "hole_barrier_ev": 2.27, "insulator_gap_ev": 5.412, "density_g_cm3": 6.714, "optical_permittivity": 3.794}, "standard_errors_of_sampling": {"electron_barrier_ev": 0.095, "hole_barrier_ev": 0.074, "insulator_gap_ev": 0.083, "density_g_cm3": 0.079, "optical_permittivity": 0.051}, "partly_crystallised_but_counted_with_the_rest": {"stacks": "1 of 10", "cells_of_the_glass": "0 of 6"}, "definitions": "The barrier for holes is the channel's valence edge less the insulator's, and that for electrons is the insulator's conduction edge less the channel's. By our own rule, the glass's valence edge passes over one filled level for every 20 anions, which in oxides usually puts it 0.2 to 0.7 eV under the highest, and with nitrogen can put it further. Its conduction edge passes over up to as many empty levels that are spread over fewer than ten atoms.", "run_times": ["r²SCAN and HSE06 on the channel's crystal in our DFT code (8 atoms): 8 s on 16 vCPUs (Intel Xeon).", "melt, quench and vibrations of the glass with PET-MAD, 6 runs (96 atoms): 2,368 to 2,606 s each on 4 vCPUs (AMD EPYC).", "r²SCAN relaxation of the glass in our DFT code, 6 runs (96 atoms): 243 to 528 s each on 16 vCPUs (AMD EPYC).", "levels of the glass in our DFT code, once with HSE06 and twice with dielectric-dependent PBE0, 6 runs (96 atoms): 219 to 619 s each on 16 vCPUs (AMD EPYC, Intel Xeon).", "melt and quench of the insulator on the channel with PET-MAD, 10 runs (276 atoms): 1,402 to 4,971 s each on 16 vCPUs (AMD EPYC, Intel Xeon).", "r²SCAN relaxation of the stack in our DFT code, 10 runs (372 atoms): 168 to 1,017 s each on 16 vCPUs (AMD EPYC, Intel Xeon)."]}